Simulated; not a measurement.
{"formula": "HfGeS4", "space_group": "Cmc2_1", "property": "effective masses", "method": {"name": "r²SCAN+rVV10 without spin–orbit coupling or phonons, as the bare bands' conductivity masses, averaged over each edge's carriers at 300 K", "program": "The DFT code and BoltzTraP2 26.3.1", "known_error": "In our tests against HSE06 with spin–orbit coupling, r²SCAN's mean masses were 8% off for the electrons of 12 semiconductors and 13% off for the holes of nine, which were mostly too light."}, "notes": ["The layers lie in the ac plane.", "A carrier's mass is the harmonic mean over directions.", "The distance to the next band is the least at one k-point, among the states within 0.1 eV of the edge.", "Coordinates of k are in the reciprocal axes of the conventional cell."], "caution": "The crystal's structure or ground state is in some doubt; see the notes after the results.", "structure": {"cell": {"a": 3.568, "b": 14.445, "c": 10.061}, "sites": [["Hf", "4a", 0, 0.1504, 0], ["Ge", "4a", 0, 0.2812, 0.2068], ["S", "4a", 0, 0.1166, 0.7383], ["S", "4a", 0, 0.2305, 0.4258], ["S", "4a", 0, 0.4076, 0.668], ["S", "4a", 0, 0.4793, 0.4879]], "relaxed_in": "r²SCAN+rVV10", "starting_structure": "a calculated one from the Open Quantum Materials Database"}, "values": {"electron_mass_mₑ": 0.68, "electron_masses_by_direction_mₑ": {"along a": 0.31, "along c": 1.6, "along b": 1.7}, "electron_mass_within_layers_mₑ": 0.52, "electron_density_of_states_mass_mₑ": 1.3, "effective_density_of_conduction_states_at_300_K_per_cm3": 3.9e+19, "conduction_bottom_at": "zone-boundary point k = (0, 0, 0.5)", "distance_to_the_next_conduction_band_eV": 0.0, "hole_mass_mₑ": 0.56, "hole_masses_by_direction_mₑ": {"along c": 0.3, "along b": 0.9, "along a": 1.2}, "hole_mass_within_layers_mₑ": 0.47, "hole_density_of_states_mass_mₑ": 0.68, "effective_density_of_valence_states_at_300_K_per_cm3": 1.4e+19, "valence_top_at": "zone-boundary point k = (0, 1, 0)", "distance_to_the_next_valence_band_eV": 0.81}, "ground_state": {"method": "r²SCAN+rVV10", "program": "dft", "energy_above_hull_meV_per_atom": 84, "magnetic_order": "none"}, "notes_on_the_results": {"notes": ["Two bands meet at the conduction bottom, to within 5 meV.", "The remaining notes are on the crystal's structure and ground state.", "At its size, the gap in r²SCAN+rVV10 is typically 20 to 40% too narrow, by our tests, and can be under half the real one."]}, "run_times": {"this_property": ["r²SCAN+rVV10 single point with band energies, 6 runs (12 atoms, 40 k-points): from 10 s (bands at 50 k-points) to 27 s (bands at 320 k-points) on 16 vCPUs (AMD EPYC), summing to 1.9 min.", "BoltzTraP2, band interpolation and Boltzmann transport (12 atoms, 3 bands, 524 irreducible k-points): 14 s on 4 vCPUs (AMD EPYC).", "Together these used 31 vCPU-minutes."]}}